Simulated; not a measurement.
{"formula": "LiAlSi2O6", "space_group": "C2/c", "property": "relaxed structure and ground state", "method": {"name": "PBE", "program": "dft", "in_general": "The crystal is relaxed with density functional theory in a plane-wave PAW code, using PBE, a GGA functional, with spin. DFT starts from a learned potential's guess (PET-MAD or PET-OMat) where that lies near the starting structure, and from the starting structure too where the guess goes far. A few collinear magnetic orders are tried wherever a moment survives, and the relaxation keeps the starting symmetry unless such an order lowers it. All this is at 0 K, for perfectly ordered crystals, without zero-point energy, spin–orbit coupling, a Hubbard U or long-range dispersion forces."}, "structure": {"cell": {"a": 9.633, "b": 8.473, "c": 5.274, "beta": 110.7}, "sites": [["Li", "4e", 0, 0.2295, 0.25], ["Al", "4e", 0, 0.595, 0.25], ["Si", "8f", 0.2069, 0.0932, 0.7416], ["O", "8f", 0.1091, 0.417, 0.1411], ["O", "8f", 0.1342, 0.2658, 0.7004], ["O", "8f", 0.1453, 0.0183, 0.4338]], "relaxed_in": "PBE", "starting_structure": "a measured one from the Crystallography Open Database", "before_relaxation": {"space_group": "C2/c", "cell": {"a": 9.462, "b": 8.392, "c": 5.221, "beta": 110.18}, "sites": [["Li", "4e", 0, 0.2253, 0.25], ["Al", "4e", 0, 0.5933, 0.25], ["Si", "8f", 0.2059, 0.0935, 0.7441], ["O", "8f", 0.1097, 0.4177, 0.1406], ["O", "8f", 0.1353, 0.2671, 0.6995], ["O", "8f", 0.1434, 0.0133, 0.4417]]}}, "values": {"volume_Å3_per_atom": 10.07, "density_g_per_cm3": 3.07, "formation_energy_eV_per_atom": -2.758, "band_gap_eV": 5.38, "least_direct_gap_eV": 5.49, "magnetic_order": "none"}, "measured": ["Measured at 293 K: a = 9.462 Å, b = 8.392 Å, c = 5.221 Å and β = 110.18° (Acta Crystallographica B, 1999; COD 2003129). The relaxed volume is 3.5% larger. In the measured cell, the relaxed fractional coordinates put every atom within 0.07 Å of its measured place."], "notes_on_the_results": {"notes": ["Relaxed LiAlSi₂O₆: space group C2/c, 20 atoms in the primitive cell, 10.07 Å³ per atom, 3.07 g/cm³", "Neighbours: Li has 6 O (2 at 2.09, 2 at 2.27 and 2 at 2.29 Å). Al has 6 O (2 at 1.84, 2 at 1.96 and 2 at 2.03 Å) [AlO₆ octahedron, uneven bonds, angles 79 to 100°]. Si has 4 O at 1.60 to 1.66 Å [SiO₄ tetrahedron, angles 103 to 117°]. O1 has 1 Si at 1.66 Å, 2 Al at 1.96 and 2.03 Å and 1 Li at 2.09 Å. O2 has 1 Si at 1.60 Å, 1 Al at 1.84 Å (Si–O–Al 150°) and 1 Li at 2.29 Å. O3 has 2 Si at 1.64 and 1.65 Å (138° apart) and 1 Li at 2.27 Å. The shortest Li–Si distance is 2.89 Å, Li–Al 3.03 Å, Si–Si 3.07 Å, Al–Al 3.09 Å and Al–Si 3.13 Å.", "Formation energy: −2.758 eV per atom, from bcc Li (space group Im-3m), fcc Al (space group Fm-3m), Si (space group Fd-3m) and O₂ molecules.", "Magnetism: no moments survive from a start with parallel spins.", "Band gap (PBE): 5.38 eV, indirect, from the zone-boundary point k = (1, 0, 0) to Γ. The least direct gap is 5.49 eV, at Γ. Here k is in the reciprocal axes of the conventional cell."]}, "run_times": {"this_calculation": ["PBE single point, 2 runs (20 atoms): 11 s (48 k-points, spin-polarised) and 11 s (196 k-points) on 4 vCPUs (Intel Xeon).", "PBE relaxation (20 atoms, 48 k-points, 9 steps): 37 s on 4 vCPUs (Intel Xeon).", "PBE single point with band energies (20 atoms, 48 k-points, bands at 106 k-points): 12 s on 16 vCPUs (Intel Xeon).", "PBE single point with band energies (20 atoms, 48 k-points, bands at 10 k-points): 5 s on 4 vCPUs (Intel Xeon).", "Together these used 7.5 vCPU-minutes."]}}